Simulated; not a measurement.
{"formula": "Mg3Ni2Ga3", "space_group": "Cmcm", "property": "plasma frequency and Fermi velocity", "method": {"name": "r²SCAN", "program": "The DFT code and BoltzTraP2 26.3.1", "known_error": "In our tests on 28 metals, its plasma frequencies missed the measured ones by 13% in the median and were mostly too high, most of all in the magnets Fe and FeSn, at 1.7 and 2.6 times the measured."}, "notes": ["BoltzTraP2 interpolated the bands from 7216 irreducible k-points. The sums over the Fermi surface are at 300 K, without spin–orbit coupling. The plasma frequency is Drude's, unscreened. All electrons are taken to have one mean free path λ, which isn't calculated. Correlations that make electrons heavier are left out."], "values": {"plasma_frequency_eV": 5.52, "rms_fermi_velocity_1e5_m_per_s": 7.2, "resistivity_times_mean_free_path_1e-16_ohm_m2": 12.3, "lowest_plasma_frequency_eV": 4.13, "highest_plasma_frequency_eV": 6.23, "resistivity_times_mean_free_path_along_best_axis_1e-16_ohm_m2": 9.85, "resistivity_times_mean_free_path_along_worst_axis_1e-16_ohm_m2": 19.5}, "structure": {"cell": {"a": 4.087, "b": 9.594, "c": 13.312}, "sites": [["Mg", "4c", 0, 0.1395, 0.25], ["Mg", "8f", 0, 0.4247, 0.1104], ["Ni", "8f", 0, 0.2887, 0.602], ["Ga", "4c", 0, 0.8437, 0.25], ["Ga", "8f", 0, 0.1292, 0.0389]], "relaxed_in": "r²SCAN", "starting_structure": "a calculated one from the Alexandria database"}, "ground_state": {"method": "r²SCAN", "program": "dft", "energy_above_hull_meV_per_atom": 55, "magnetic_order": "none"}, "notes_on_the_results": {"notes": ["The plasma frequency is 6.23 eV along a, 5.96 along c and 4.13 along b, with a root mean square of 5.52. On their own k-mesh, these sums have 0.37 states per eV and atom at the Fermi level.", "The resistivity times λ is 9.85 × 10⁻¹⁶ Ω m² along a, 10.9 along c and 19.5 along b, with a harmonic mean of 12.3."]}, "run_times": {"this_property": ["r²SCAN single point with band energies, 19 runs (16 atoms, 160 k-points): from 17 s (bands at 159 k-points) to 1.8 min (bands at 320 k-points) on 16 vCPUs, summing to 16 min.", "BoltzTraP2, band interpolation and Boltzmann transport, 5 runs (16 atoms, 10 bands): from 7 s (60 irreducible k-points) to 44 s (2,564 irreducible k-points) on 4 vCPUs (Intel Xeon), summing to 79 s.", "BoltzTraP2, band interpolation and Boltzmann transport (16 atoms, 10 bands, 7,216 irreducible k-points): 3.0 min on 32 vCPUs (Intel Xeon).", "Together these used 6.0 vCPU-hours."]}}